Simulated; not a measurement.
{"formula": "Ca16PdAl12", "space_group": "Cm", "property": "electric field gradients and quadrupole couplings", "method": {"name": "r²SCAN", "program": "our DFT code", "known_error": "These runs use our DFT code's usual PAW data, as the ground state did."}, "notes": ["The gradients are for atoms at rest. Vzz is the tensor's principal value of largest size. A coupling is the size of eQVzz/h, for the isotope's tabulated quadrupole moment Q (Stone, IAEA, INDC(NDS)-0833, 2021). A site's number counts its element's sites in the structure's order.", "The gradients are those of the magnetic state, whose order, uneven filling of the orbitals or slight distortion can give a site a gradient or an asymmetry that the structure's symmetry forbids. Where it makes a site's atoms differ, the largest is given. An NQR line leaves out the hyperfine field of that order, which would split it.", "The remaining notes are on the crystal's structure and ground state.", "r²SCAN can give a metal moments that are too large, or that the real one lacks, and can choose the wrong order."], "caution": "Some of these results are doubtful; see the notes after them.", "structure": {"cell": {"a": 11.679, "b": 15.108, "c": 9.983, "beta": 116.41}, "sites": [["Ca", "2a", 0, 0, 0], ["Ca", "2a", 0.0394, 0, 0.6554], ["Ca", "2a", 0.283, 0, 0.2871], ["Ca", "2a", 0.6312, 0, 0.384], ["Ca", "4b", 0.0244, 0.3845, 0.995], ["Ca", "4b", 0.209, 0.1909, 0.6556], ["Ca", "4b", 0.3066, 0.3097, 0.9917], ["Ca", "4b", 0.3237, 0.3313, 0.4134], ["Ca", "4b", 0.4796, 0.1996, 0.2873], ["Ca", "4b", 0.4905, 0.1162, 0.6314], ["Pd", "2a", 0.2305, 0, 0.5418], ["Al", "2a", 0.7012, 0, 0.8773], ["Al", "2a", 0.8161, 0, 0.1891], ["Al", "4b", 0.0084, 0.1929, 0.8198], ["Al", "4b", 0.0495, 0.0921, 0.3281], ["Al", "4b", 0.1411, 0.1892, 0.1426], ["Al", "4b", 0.2401, 0.0968, 0.9792], ["Al", "4b", 0.2889, 0.4078, 0.6968]], "relaxed_in": "r²SCAN", "starting_structure": "a calculated one from the Alexandria database"}, "values": {"sites": {"Ca1": {"Vzz_1e21_V_per_m2": -1.04, "asymmetry": 0.06, "isotope": "43Ca", "quadrupole_coupling_size_MHz": 1.03, "highest_NQR_line_MHz": 0.22}, "Ca2": {"Vzz_1e21_V_per_m2": -1.3, "asymmetry": 0.04, "isotope": "43Ca", "quadrupole_coupling_size_MHz": 1.28, "highest_NQR_line_MHz": 0.274}, "Ca3": {"Vzz_1e21_V_per_m2": -1.17, "asymmetry": 0.68, "isotope": "43Ca", "quadrupole_coupling_size_MHz": 1.15, "highest_NQR_line_MHz": 0.235}, "Ca4": {"Vzz_1e21_V_per_m2": -1.73, "asymmetry": 0.53, "isotope": "43Ca", "quadrupole_coupling_size_MHz": 1.7, "highest_NQR_line_MHz": 0.354}, "Ca5": {"Vzz_1e21_V_per_m2": -1.66, "asymmetry": 0.3, "isotope": "43Ca", "quadrupole_coupling_size_MHz": 1.64, "highest_NQR_line_MHz": 0.348}, "Ca6": {"Vzz_1e21_V_per_m2": -1.07, "asymmetry": 0.95, "isotope": "43Ca", "quadrupole_coupling_size_MHz": 1.06, "highest_NQR_line_MHz": 0.205}, "Ca7": {"Vzz_1e21_V_per_m2": -1.27, "asymmetry": 0.99, "isotope": "43Ca", "quadrupole_coupling_size_MHz": 1.25, "highest_NQR_line_MHz": 0.239}, "Ca8": {"Vzz_1e21_V_per_m2": 1.93, "asymmetry": 0.52, "isotope": "43Ca", "quadrupole_coupling_size_MHz": 1.9, "highest_NQR_line_MHz": 0.396}, "Ca9": {"Vzz_1e21_V_per_m2": -1.8, "asymmetry": 0.66, "isotope": "43Ca", "quadrupole_coupling_size_MHz": 1.77, "highest_NQR_line_MHz": 0.363}, "Ca10": {"Vzz_1e21_V_per_m2": -1.19, "asymmetry": 0.69, "isotope": "43Ca", "quadrupole_coupling_size_MHz": 1.17, "highest_NQR_line_MHz": 0.239}, "Pd": {"Vzz_1e21_V_per_m2": 11.5, "asymmetry": 0.74, "isotope": "105Pd", "quadrupole_coupling_size_MHz": 183, "highest_NQR_line_MHz": 50.5}, "Al1": {"Vzz_1e21_V_per_m2": 1.51, "asymmetry": 0.64, "Vzz_axis": "along c", "isotope": "27Al", "quadrupole_coupling_size_MHz": 5.36, "highest_NQR_line_MHz": 1.51}, "Al2": {"Vzz_1e21_V_per_m2": -0.73, "asymmetry": 0.98, "isotope": "27Al", "quadrupole_coupling_size_MHz": 2.58, "highest_NQR_line_MHz": 0.685}, "Al3": {"Vzz_1e21_V_per_m2": -0.92, "asymmetry": 0.48, "Vzz_axis": "at 49° to its shortest bond (to Al)", "isotope": "27Al", "quadrupole_coupling_size_MHz": 3.25, "highest_NQR_line_MHz": 0.935}, "Al4": {"Vzz_1e21_V_per_m2": 1.41, "asymmetry": 0.49, "Vzz_axis": "at 86° to its shortest bond (to Pd)", "isotope": "27Al", "quadrupole_coupling_size_MHz": 5.0, "highest_NQR_line_MHz": 1.44}, "Al5": {"Vzz_1e21_V_per_m2": 1.56, "asymmetry": 0.93, "Vzz_axis": "towards a neighbouring Al", "isotope": "27Al", "quadrupole_coupling_size_MHz": 5.52, "highest_NQR_line_MHz": 1.48}, "Al6": {"Vzz_1e21_V_per_m2": -1.84, "asymmetry": 0.49, "Vzz_axis": "at 70° to its shortest bond (to Al)", "isotope": "27Al", "quadrupole_coupling_size_MHz": 6.54, "highest_NQR_line_MHz": 1.88}, "Al7": {"Vzz_1e21_V_per_m2": -0.72, "asymmetry": 0.63, "Vzz_axis": "at 51° to its shortest bond (to Al)", "isotope": "27Al", "quadrupole_coupling_size_MHz": 2.54, "highest_NQR_line_MHz": 0.715}}}, "ground_state": {"method": "r²SCAN", "program": "our DFT code", "energy_above_hull_meV_per_atom": 103, "magnetic_order": "ferromagnetic", "kind_of_order_is_decided_in_this_method": false}, "notes_on_the_results": {"notes": ["By Löwdin's projections in our DFT code, Al1's p orbital along the axis of Vzz holds 0.74 electrons, and the two across it 0.95 each on average; Al5's p orbital along the axis of Vzz holds 0.76 electrons, and the two across it 0.90 each on average; Al6's p orbital along the axis of Vzz holds 0.97 electrons, and the two across it 0.77 each on average. These counts move charge from anions to cations, so they compare only between sites with like neighbours, and to about 0.03 electron. In our tests such counts followed large changes of a gradient, but not always those of about 10%.", "The gradient at Pd is what is left of large parts that cancel. In our repeats of gradients over 0.3 × 10²¹ V/m² that passed our other checks, our DFT code's and VASP's sizes differed by over a quarter at 3 of 36 sites of Pd.", "At Ca1, Ca2, Ca3, Ca4, Ca5, Ca6, Ca7, Ca8, Ca9, Ca10 and Pd, a coarser mesh of k-points may change the gradient by up to a quarter, or by 0.04 × 10²¹ V/m² where it is small.", "Where the asymmetry is near 1, Vzz's sign and axis say little.", "The remaining notes are on the crystal's structure and ground state.", "The magnetic order is undecided, since no order with opposed spins was tried."]}, "run_times": {"this_property": ["Our DFT code, r²SCAN single point with electric field gradients (29 atoms, 144 k-points, spin-polarised): 10 min on 16 vCPUs (Intel Xeon).", "Our DFT code, r²SCAN single point with electric field gradients on a coarser k-mesh as a check (29 atoms, 72 k-points, spin-polarised): 5.0 min on 16 vCPUs (Intel Xeon).", "Our DFT code, r²SCAN single point (29 atoms, 144 k-points, spin-polarised): 20 min on 32 vCPUs (Intel Xeon).", "Our DFT code, r²SCAN single point (29 atoms, 144 k-points, spin-polarised): 6.7 min on 16 vCPUs (Intel Xeon).", "Together these used 17 vCPU-hours."]}}